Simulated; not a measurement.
{"formula": "Al2SbAs", "space_group": "P-4m2", "property": "a dopant's or impurity's charge states, levels and formation energy", "of": {"defect": "Sn on As's site"}, "series": ["Guests on As's site in Al2SbAs (P-4m2)", "Sn on As's site in different crystals"], "results": {"r²SCAN+rVV10": {"method": {"name": "r²SCAN+rVV10 supercell at one k-point, searched from several starting structures in PBEsol, corrected for its size, and set against HSE06's band edges, with the energies of the states that are stable or nearly so from a larger supercell of 96 atoms at four k-points", "program": "VASP 6.6.1 for the supercells and the alignment of the band edges, and our DFT code for the host's permittivities, gap in HSE06 and competing phases, with our own scripts for the search, the relaxations and the size correction", "known_error": "As it's run here, 23 levels of single acceptors were 0.20 eV from measured ones on average, or 48% of their mean depth, and mostly too deep. It gave no value for 1 more, which may be the harder ones. The tests of the method as it's run here weren't blind: the calculation, and our rules for which values count, were refined after results on those cases had been seen, though nothing was fitted to them. With earlier builds and no larger supercell, a blind test missed our pass mark on 15 acceptors, whose depths were 0.20 eV from measured ones on average (75% of the mean depth), and mostly too large. Formation energies were checked only for 8 interstitial 3d metals in Si, and were 0.43 eV (16%) from measured ones on average, and mostly too low.", "formation_energies": "They are VASP's, all raised by 0.01 eV, which is our DFT code's difference from it on single points at a charge of −1, each with its own elements. That is because VASP's PAW files here are lighter."}, "values": {"host_band_gap_in_HSE06_eV": 1.33, "stable_charges": [0, -1], "further_charges_may_be_stable": true, "transition_levels": [{"charges": "0/-1", "above_valence_band_eV": 0.52, "below_conduction_band_eV": 0.81}], "formation_energy_with_fermi_level_at_valence_band_top_eV": {"0": 0.97, "-1": 1.49}, "formation_energy_with_fermi_level_in_mid_gap_eV": 0.83, "growth_for_these_energies": {"favours_the_defect": "most", "chemical_potentials_from_elements_at_0_K_eV": {"Sn": 0.0, "As": -1.22}, "in_equilibrium_with": ["the phases into which the crystal would decompose, in its place", "elemental Al", "elemental Sn", "solid AlAs from the Materials Project"]}, "unpaired_electrons": {"0": 1, "-1": 0}}, "bader_charges": {"method": "Bader's partition of r²SCAN+rVV10's density in our DFT code, on VASP's structures and spins, in units of e. They are usually much smaller than formal charges.", "by_the_cell's_charge": {"+1": {"guest": -1.39, "atom_that_it_replaces": -2.06, "nearest_neighbours": [{"element": "Al", "count": 4, "mean_charge": 1.83, "in_the_perfect_crystal": 1.99}]}, "0": {"guest": -1.67, "atom_that_it_replaces": -2.06, "nearest_neighbours": [{"element": "Al", "count": 4, "mean_charge": 1.85, "in_the_perfect_crystal": 1.99}]}, "−1": {"guest": -1.99, "atom_that_it_replaces": -2.06, "nearest_neighbours": [{"element": "Al", "count": 4, "mean_charge": 1.86, "in_the_perfect_crystal": 1.99}]}}}, "second_code": {"method": "Our DFT code repeated the stable states in r²SCAN+rVV10 as single points on VASP's structures and spins, with its own PAW files and its own energies of the elements. It then searched each for a lower electronic state, with the spin free and the atoms held. The structures, the band edges, any change in a larger supercell and any hydrogen-like estimate are taken from the first calculation, so those aren't checked.", "levels_above_valence_band": {"(0/−1)": {"VASP_eV": 0.52, "dft_eV": 0.53, "difference_as_percent_of_the_gap": 0.6}}, "formation_energy_from_the_elements_in_mid_gap": {"VASP_eV": 2.03, "dft_eV": 2.04, "difference_as_percent": 0.5}, "search_by_charge": {"+1": "It found no state more than 0.05 eV lower.", "0": "It found no state more than 0.05 eV lower.", "−1": "It found no state more than 0.05 eV lower."}}, "g0w0": {"method": "Our DFT code ran G₀W₀ from r²SCAN, without spin–orbit coupling, on the host's own cell, with a k-mesh of 4×4×3, and on the defect's closed shells, with the supercell's 48 sites and one k-point. A closed shell's quasiparticle gives the level with the atoms held, and our own code corrects that for the cell's size, taking its charge as a point. VASP's energy of the relaxation that follows is added where an electron leaves, and subtracted where one arrives. A level that takes several electrons at once is the mean of its steps. These levels weren't converged in the cell's size or checked against measurements, and a d or f level can depend strongly on the functional from which G₀W₀ starts.", "host's_gap_eV": 1.6, "levels": {"(0/−1)": {"r²SCAN+rVV10's_level_as_percent_of_HSE06's_gap": 39, "G₀W₀'s_level_above_its_valence_band_eV": 0.54, "as_percent_of_its_gap": 33, "steps": [{"from_charge": -1, "to_charge": 0, "G₀W₀'s_level_with_the_atoms_held_eV": 0.3, "r²SCAN+rVV10's_relaxation_energy_eV": 0.14, "change_in_a_larger_supercell_eV": 0.09}]}}}}, "HSE06": {"method": {"name": "HSE06 supercell at one k-point, with the atoms relaxed from where r²SCAN+rVV10 left them after a search in PBEsol, and corrected for its size, with r²SCAN+rVV10's changes of energy in a larger supercell of 96 atoms at four k-points", "program": "Our DFT code, after the semilocal runs in VASP 6.6.1, with our own scripts for the search, the relaxations and the size correction", "known_error": "As it's run here, 22 levels of single acceptors were 0.12 eV from measured ones on average, or 29% of their mean depth. It gave no value for 2 more, which may be the harder ones. The tests of the method as it's run here weren't blind: the calculation, and our rules for which values count, were refined after results on those cases had been seen, though nothing was fitted to them."}, "values": {"host_band_gap_eV": 1.34, "stable_charges": [0, -1], "further_charges_may_be_stable": true, "transition_levels": [{"charges": "0/-1", "above_valence_band_eV": 0.42, "below_conduction_band_eV": 0.92}], "capture_of_a_carrier": {"check_of_the_relaxation_energy": {"method": "r²SCAN+rVV10 in VASP, on its own structures, corrected for each cell's size", "in_the_first_supercell_at_one_k_point_eV": 0.17, "in_96_atoms_with_four_k_points_eV": 0.14}, "charge_before": 0, "captures": "electron", "zero_phonon_line_eV": 0.92, "relaxation_energy_eV": 0.24, "mean_phonon_energy_meV": 33, "huang_rhys_factor": 7.4, "classical_barrier_to_nonradiative_capture_eV": 0.47, "emission_peak_if_radiative_eV": 0.68, "emission_width_at_300_K_eV": 0.28}}}, "DD-RSH-CAM": {"method": {"name": "DD-RSH-CAM supercell at one k-point, with the atoms relaxed from where r²SCAN+rVV10 left them after a search in PBEsol, and corrected for its size, with r²SCAN+rVV10's changes of energy in a larger supercell of 96 atoms at four k-points", "program": "Our DFT code, after the semilocal runs in VASP 6.6.1, with our own scripts for the search, the relaxations and the size correction", "known_error": "As it's run here, 20 levels of single acceptors were 0.53 eV from measured ones on average, or 122% of their mean depth, and mostly too deep. We count that as a miss. It gave no value for 4 more, which may be the harder ones. The tests of the method as it's run here weren't blind: the calculation, and our rules for which values count, were refined after results on those cases had been seen, though nothing was fitted to them."}, "values": {"host_band_gap_eV": 1.42, "stable_charges": null, "transition_levels": [{"charges": "+1/0", "above_valence_band_eV": null, "below_conduction_band_eV": null}, {"charges": "0/-1", "above_valence_band_eV": 0.48, "below_conduction_band_eV": 0.94}], "capture_of_a_carrier": {"check_of_the_relaxation_energy": {"method": "r²SCAN+rVV10 in VASP, on its own structures, corrected for each cell's size", "in_the_first_supercell_at_one_k_point_eV": 0.17, "in_96_atoms_with_four_k_points_eV": 0.14}, "charge_before": 0, "captures": "electron", "zero_phonon_line_eV": 0.94, "relaxation_energy_eV": 0.23, "mean_phonon_energy_meV": 33, "huang_rhys_factor": 7.0, "classical_barrier_to_nonradiative_capture_eV": 0.54, "emission_peak_if_radiative_eV": 0.71, "emission_width_at_300_K_eV": 0.27}}}}, "formation_energy_from_the_elements_in_mid_gap": {"about": "The guest comes from its element at 0 K, and any atom that it replaces returns to its own, so no compound limits their chemical potentials. The Fermi level is in the middle of HSE06's gap, and each method has its own lowest charge there. The elements have r²SCAN's structures and magnetic orders in each method, but for weak moments and moves worth under 0.05 eV, and any change that r²SCAN found in a larger supercell is added in each. Unless it's noted otherwise, the r²SCAN and rev-vdW-DF2 values are VASP's, shifted by our DFT code's difference from it on single points in r²SCAN. The HSE06 value comes from the same code and supercells as its levels, with no dispersion forces. The rev-vdW-DF2 value comes from single points in VASP on r²SCAN's structures and spins, at each charge within 0.5 eV of the lowest in r²SCAN. HSE06's and rev-vdW-DF2's formation energies haven't been checked against measurements.", "r²SCAN+rVV10": {"program": "VASP, shifted towards our DFT code", "charge": -1, "energy_eV": 2.04}, "HSE06": {"program": "our DFT code", "charge": -1, "energy_eV": 2.02, "by_charge_with_fermi_level_at_valence_band_top_eV": {"0": 2.27, "−1": 2.69}}, "rev-vdW-DF2": {"program": "VASP, shifted towards our DFT code", "charge": -1, "energy_eV": 1.89}, "agreement": {"on_the_sign": "they agree", "spread_eV": 0.15, "spread_as_percent_of_the_mean_size": 8}}, "explaining_quantities": {"about": "These are for the first supercell, and the charges that came out stable, except those whose energy is only an estimate. Each functional relaxes from the last one's structure, and stops once it's predicted to gain under 8 meV more (16 in r²SCAN, after its first step), so distances may be a few hundredths of an Å off its own minimum, or still the last one's. One k-point can split bonds that should be equal, by as much as 6% for a soft centre in a narrow gap, and so a splitting of that size doesn't show a real distortion. A guest's move off its site may be false too. Orbitals are Kohn–Sham ones at the supercell's one k-point, which misses the band edges, and count from that functional's own valence-band top with no correction for the cell's charge, so they aren't transition levels. The nearest atoms needn't all be bonded.", "host_band_edges_on_r²SCAN+rVV10's_structure_with_the_mean_potentials_aligned": {"r²SCAN+rVV10": {"valence_band_top_eV": 0.0, "conduction_band_bottom_eV": 1.02}, "HSE06": {"valence_band_top_eV": -0.25, "conduction_band_bottom_eV": 1.08}}, "host_static_permittivity_in_r²SCAN_principal_values": [11.1, 11.1, 11.2], "r²SCAN+rVV10": {"moments_and_shares": "within VASP's atomic spheres", "nearest_atoms_of_the_replaced_atom_Å": {"Al": [2.49, 2.49, 2.49, 2.5]}, "by_charge": {"+1": {"is_settled": false, "no_atom_moved_in_this_functional": true, "nearest_atoms_Å": {"Al": [2.66, 2.66, 2.72, 2.72]}, "guest_off_its_site_Å": 0.03, "largest_move_of_a_host_atom_Å": 0.23, "the_cell's_moment_μB": 2, "moment_on_the_guest_μB": 0.33, "highest_filled_orbital": {"eV": -0.27, "percent_on_the_guest": 12}, "lowest_empty_orbital": {"eV": 0.0, "percent_on_the_guest": 23}}, "0": {"no_atom_moved_in_this_functional": true, "nearest_atoms_Å": {"Al": [2.61, 2.62, 2.63, 2.72]}, "guest_off_its_site_Å": 0.08, "largest_move_of_a_host_atom_Å": 0.17, "the_cell's_moment_μB": 1, "moment_on_the_guest_μB": 0.17, "highest_filled_orbital": {"eV": -0.14, "percent_on_the_guest": 25}, "lowest_empty_orbital": {"eV": 0.15, "percent_on_the_guest": 33}}, "-1": {"no_atom_moved_in_this_functional": true, "nearest_atoms_Å": {"Al": [2.6, 2.6, 2.61, 2.61]}, "guest_off_its_site_Å": 0.0, "largest_move_of_a_host_atom_Å": 0.11, "the_cell's_moment_μB": 0, "highest_filled_orbital": {"eV": -0.02, "percent_on_the_guest": 28}, "lowest_empty_orbital": {"eV": 1.54, "percent_on_the_guest": 3}}}}, "HSE06": {"moments_and_shares": "Hirshfeld's and Voronoi's, in our DFT code", "nearest_atoms_of_the_replaced_atom_Å": {"Al": [2.5, 2.5, 2.5, 2.5]}, "by_charge": {"0": {"nearest_atoms_Å": {"Al": [2.61, 2.64, 2.64, 2.77]}, "guest_off_its_site_Å": 0.1, "largest_move_of_a_host_atom_Å": 0.18, "the_cell's_moment_μB": 1, "moment_on_the_guest_μB": 0.3, "highest_filled_orbital": {"eV": -0.17, "percent_on_the_guest": 16}, "lowest_empty_orbital": {"eV": 0.52, "percent_on_the_guest": 25}}, "-1": {"nearest_atoms_Å": {"Al": [2.59, 2.59, 2.6, 2.6]}, "guest_off_its_site_Å": 0.0, "largest_move_of_a_host_atom_Å": 0.1, "the_cell's_moment_μB": 0, "highest_filled_orbital": {"eV": -0.05, "percent_on_the_guest": 17}, "lowest_empty_orbital": {"eV": 1.89, "percent_on_the_guest": 1}}}}, "DD-RSH-CAM": {"moments_and_shares": "Hirshfeld's and Voronoi's, in our DFT code", "nearest_atoms_of_the_replaced_atom_Å": {"Al": [2.5, 2.5, 2.5, 2.5]}, "by_charge": {"+1": {"is_settled": false, "nearest_atoms_Å": {"Al": [2.67, 2.68, 2.76, 2.77]}, "guest_off_its_site_Å": 0.05, "largest_move_of_a_host_atom_Å": 0.25, "the_cell's_moment_μB": 2, "moment_on_the_guest_μB": 0.56, "highest_filled_orbital": {"eV": -0.29, "percent_on_the_guest": 9}, "lowest_empty_orbital": {"eV": 0.46, "percent_on_the_guest": 20}}, "0": {"is_settled": false, "nearest_atoms_Å": {"Al": [2.61, 2.64, 2.65, 2.77]}, "guest_off_its_site_Å": 0.1, "largest_move_of_a_host_atom_Å": 0.18, "the_cell's_moment_μB": 1, "moment_on_the_guest_μB": 0.29, "highest_filled_orbital": {"eV": -0.16, "percent_on_the_guest": 16}, "lowest_empty_orbital": {"eV": 0.62, "percent_on_the_guest": 24}}, "-1": {"is_settled": false, "no_atom_moved_in_this_functional": true, "nearest_atoms_Å": {"Al": [2.6, 2.6, 2.61, 2.61]}, "guest_off_its_site_Å": 0.0, "largest_move_of_a_host_atom_Å": 0.11, "the_cell's_moment_μB": 0, "highest_filled_orbital": {"eV": -0.05, "percent_on_the_guest": 18}, "lowest_empty_orbital": {"eV": 1.95, "percent_on_the_guest": 1}}}}}, "structure": {"host": {"relaxed_in": "r²SCAN+rVV10", "relaxed_by": "our DFT code", "cell": {"a": 4.179, "c": 5.918}, "sites": [["Al", "2g", 0, 0.5, 0.2691], ["Sb", "1a", 0, 0, 0], ["As", "1c", 0.5, 0.5, 0.5]], "starting_structure": "an ordered model of a disordered alloy, made by putting other elements into a structure from the Materials Project or the Crystallography Open Database and relaxing it with the learned potential PET-OMat"}, "defect_in_r²SCAN+rVV10": {"supercell_vectors_Å": [[-4.179, -8.358, -5.918], [4.179, -8.358, 5.918], [-8.358, 4.179, 5.918]], "the_16_nearest_atoms_from_the_guest_by_charge_Å": {"+1, not settled": [["Al", -2.3, -0.01, -1.33], ["Al", 2.31, 0.01, -1.32], ["Al", 0.0, -2.29, 1.46], ["Al", -0.01, 2.3, 1.46], ["Sb", 2.11, -2.09, -2.91], ["Sb", 2.11, 2.09, -2.92], ["Sb", -2.11, 2.09, -2.94], ["Sb", -2.11, -2.1, -2.95], ["Sb", 2.1, 2.1, 2.99], ["Sb", -2.13, 2.09, 2.98], ["Sb", 2.12, -2.1, 2.98], ["Sb", -2.12, -2.1, 2.99], ["As", -0.02, 4.25, -0.02], ["As", 0.03, -4.25, 0.0], ["As", 4.31, 0.0, 0.08], ["As", -4.31, -0.01, 0.04]], "0": [["Al", -0.01, 2.14, 1.5], ["Al", 2.24, -0.12, -1.36], ["Al", -2.23, -0.13, -1.38], ["Al", 0.01, -2.3, 1.45], ["Sb", 2.1, 2.01, -2.93], ["Sb", -2.11, 2.01, -2.94], ["As", -0.03, 4.14, 0.03], ["Sb", 2.11, 2.05, 3.04], ["Sb", -2.13, 2.06, 3.03], ["Sb", -2.1, -2.15, 3.0], ["As", 4.25, -0.05, 0.06], ["Sb", 2.13, -2.18, -2.97], ["Sb", 2.12, -2.17, 2.99], ["As", -4.27, -0.09, 0.0], ["Sb", -2.14, -2.19, -2.98], ["As", 0.04, -4.28, 0.01]], "-1": [["Al", 0.0, 2.18, 1.42], ["Al", 0.01, -2.18, 1.42], ["Al", -2.18, -0.01, -1.43], ["Al", 2.19, 0.0, -1.42], ["As", 0.02, -4.21, 0.01], ["As", -0.01, 4.21, 0.01], ["Sb", -2.1, -2.11, 3.0], ["As", 4.23, 0.02, 0.01], ["Sb", 2.12, 2.09, -3.0], ["Sb", -2.13, 2.09, -3.0], ["Sb", -2.1, 2.13, 2.99], ["As", -4.23, -0.02, -0.03], ["Sb", 2.12, -2.1, -3.0], ["Sb", -2.13, -2.11, -2.99], ["Sb", 2.11, -2.12, 3.0], ["Sb", 2.1, 2.13, 3.0]]}}}, "notes": {"on all the methods": ["Charges from +3 to −1 were calculated, in a supercell of 48 atoms whose images lie 11.1 Å apart. There, at one mean-value k-point, away from Γ, VASP relaxed 34 defect structures with PBEsol, and then, with r²SCAN+rVV10, the best at each charge that the defect held. A relaxation stops, often at its first step in the second functional, once it is predicted to gain under 4 meV more in the first or 8 meV in the second (16 after its first step), and that gain is counted. One that runs out of steps may have up to 50 meV left. The size correction (after Kumagai and Oba) uses a static permittivity of 11.1 to 11.2 by axis. Of the structures in PBEsol, 16 began from random distortions, at charges of +2, +1, 0 and −1. Where PBEsol left other forms near the best there, the lowest few were relaxed in r²SCAN+rVV10 too. That stage found no clearly lower state that is counted.", "Only the nearest neighbours are listed, so longer bonds may be left out.", "Every value leaves out spin–orbit coupling, which in r²SCAN+rVV10 narrows the host's gap by 0.17 eV (17%).", "The host was relaxed with its symmetry kept. On a coarser k-mesh that both codes took, VASP's gap with the supercell's PAW files differs from our DFT code's in HSE06 by +0.025 eV (+1.9%), and in DD-RSH-CAM by +0.101 eV (+7.2%). The conduction-band bottom is set by our DFT code's gap, so depths below it from VASP's cells would change by as much against VASP's own.", "DD-RSH-CAM's share of exact exchange comes from the electronic permittivity in r²SCAN, and wasn't made self-consistent. Fitted to the screening in the random-phase approximation on r²SCAN's bands, its inverse range is 1.17 Å⁻¹.", "The search can still miss a lower structure. In 91 settled defects of a random sample, twelve further random starting structures at each charge that they held lowered the least energy at some Fermi level by over 0.1 eV in 11, in r²SCAN's first supercell. The median of those falls was 0.4 eV (17% of the gap), and the largest 1.9 eV. Counting unstable charges too, 27 of 424 states fell by over 0.1 eV. This record's values include no such further random structures.", "To scale any error here, 0.1 eV is 7.5% of this crystal's gap in HSE06. The tests and other runs of ours that the methods' notes cite mostly used earlier builds of the programs."], "on r²SCAN+rVV10": ["Aligned by the mean electrostatic potential, HSE06's valence-band top lies 0.25 eV below r²SCAN+rVV10's, and its conduction-band bottom 0.06 eV above r²SCAN+rVV10's, whose gap is 1.02 eV with the supercell's settings. Unless it is said below, a deep level stays put while those edges move, so its depth changes by that edge's shift.", "With r²SCAN+rVV10, VASP also relaxed the states that are stable or nearly so in a larger supercell, of 96 atoms whose images lie 14.5 Å apart, and corrected them likewise. That changed their energies by −0.13 eV at 0 and −0.04 eV at −1. In that cell they and the perfect crystal were last relaxed with four k-points in place of one, which by itself changed their energies by up to 0.06 eV. One more state was run in that cell, but at a charge of +1, a carrier that was held in the first cell didn't stay localised there by our test, which can be too strict, so its energy is less sure. One more state was run in that cell, but at a charge of +2, a carrier that was held in the first cell didn't stay localised there by our test, which can be too strict, so its energy is less sure. The results include those changes, while the structures and the relaxation that follows a capture are the first cell's. Any other charge takes the change of the nearest one that was repeated. Counting from the valence-band top, the first cell alone gave (+1/0) at 0.07 eV; (0/−1) at 0.43 eV. Not all of that is settled.", "At a charge of −1, it has 4 Al at 2.60 Å, where As had 4 Al at 2.50 Å. At a charge of 0, with one unpaired electron and 34% of the atoms' spin on one Sn, it has 4 Al at 2.61 to 2.72 Å, where As had 4 Al at 2.50 Å. At a charge of +1, with two unpaired electrons and 33% of the atoms' spin on one Sn, it has 4 Al at 2.66 to 2.72 Å, where As had 4 Al at 2.50 Å.", "These energies put the crystal 37 meV per atom above its competing phases of other formulas, so it is taken as level with them, which narrows the chemical potentials' range or fixes them.", "At a charge of 0 the defect can capture an electron from the conduction-band bottom, which frees 0.81 eV. The atoms then move, by 1.7 amu^½ Å in mass-weighted distance, and give 0.17 eV to phonons, so the emission peaks at 0.64 eV. Of that relaxation, 0.03 eV is the correction for the cell's size, mostly for the ions' polarisation beyond it. The motion and its forces are only those within the cell. By the forces that set off that motion, the phonons' mean energy is 34 meV, and so the Huang–Rhys factor is 4.9. That makes the band 0.18 eV wide at half its height in the cold, and 0.23 eV at 300 K. The two states' parabolas cross 0.62 eV up, which is the classical barrier to capture without light. Any error in HSE06's gap passes into these energies. Stiff modes rule the phonons' mean energy, so the Huang–Rhys factor is a lower bound. In our tests of an earlier version of this method in GaN, emission peaks were 0.15 to 0.9 eV too low, or 4 to 26% of its gap.", "The spin isn't settled, since in the first supercell, with no unpaired electrons the charge of +1 lies only about 0.07 eV higher than with two.", "At a charge of +1 the larger supercell gave no usable energy for its lowest state, so that charge's energy and levels aren't settled. Whether a charge more positive than 0 is stable isn't known, since that turns on an energy that this method can't give.", "These numbers aren't settled, and are only for information. With the Fermi level at the valence-band top, the formation energy came out at 1.81 eV at a charge of +3, 1.20 eV at +2 and 0.90 eV at +1. Counted from the valence-band top, the runs put the level (+1/0) at 0.07 eV.", "The chemical potentials rest on energies at 0 K in r²SCAN+rVV10, by our DFT code, of the elements, the host and any competing phases, each relaxed within its symmetry and searched for lower magnetic states in small cells. Those phases were picked from lists of known and predicted crystals by earlier calculations and learned potentials' estimates, so one may have been missed. Unmeasured cells that seem to be only the host with a little of the guest weren't counted."], "on HSE06": ["Our DFT code then relaxed the perfect cell and seven of the defect's structures in HSE06, on the same lattice but without dispersion forces. The perfect cell's atoms moved by up to 0.01 Å, which gained 0.01 eV, and the defect's structures were given the same moves beforehand. The valence-band top and the gap of 1.34 eV are HSE06's by our DFT code for the crystal's own cell, whose atoms were relaxed likewise, but on a k-mesh and with its symmetry kept. That widened the gap by 0.01 eV.", "The study in r²SCAN has these doubts. At a charge of +1 the larger supercell gave no usable energy for its lowest state, so that charge's energy and levels aren't settled. Whether a charge more positive than 0 is stable isn't known, since that turns on an energy that this method can't give. The hybrid started only from its structures, so a level beside a charge of +1 isn't settled here either.", "At each structure's end our DFT code searched for a lower electronic state, with the net spin free. The atoms were held in that search, so it can miss a state that is lower only once they have moved. For the states that count it found none more than 0.03 eV lower.", "With r²SCAN+rVV10, VASP also relaxed the states that are stable or nearly so in a larger supercell, of 96 atoms whose images lie 14.5 Å apart, and corrected them likewise. That changed their energies by −0.13 eV at 0 and −0.04 eV at −1. In that cell they and the perfect crystal were last relaxed with four k-points in place of one, which by itself changed their energies by up to 0.06 eV. One more state was run in that cell, but at a charge of +1, a carrier that was held in the first cell didn't stay localised there by our test, which can be too strict, so its energy is less sure. One more state was run in that cell, but at a charge of +2, a carrier that was held in the first cell didn't stay localised there by our test, which can be too strict, so its energy is less sure. HSE06 wasn't run in that cell, and its energies at those charges are given the same changes. Any other charge takes the change of the nearest one that was repeated.", "As the Fermi level rises through the gap, the defect's charge goes from 0 to −1. (0/−1) lies 0.42 eV above the valence-band top and 0.92 eV below the conduction-band bottom. No positive state was found to be stable in the gap (though the crossing (+1/0) lies only 0.06 eV inside the valence band).", "Counting from the valence-band top, the study from r²SCAN+rVV10's energies, in HSE06's gap of 1.33 eV on r²SCAN's structure, has (+1/0) at 0.07 eV; (0/−1) at 0.52 eV. Not all of that study's levels are settled.", "At a charge of −1, it has 4 Al at 2.60 Å, where As had 4 Al at 2.50 Å. At a charge of 0, with one unpaired electron and 45% of the atoms' spin on one Sn and one Al, it has 4 Al at 2.61 to 2.77 Å, where As had 4 Al at 2.50 Å.", "The defect's own relaxation in HSE06 gained 0.06 eV at +3, 0.05 eV at +2, 0.02 eV at +1, 0.01 eV at 0 and 0.00 eV at −1.", "At a charge of 0 the defect can capture an electron from the conduction-band bottom, which frees 0.92 eV. The atoms then move, by 2.2 amu^½ Å in mass-weighted distance, and give 0.24 eV to phonons, so the emission peaks at 0.68 eV. Of that relaxation, 0.04 eV is the correction for the cell's size, mostly for the ions' polarisation beyond it. The motion and its forces are only those within the cell. By the forces that set off that motion, the phonons' mean energy is 33 meV, and so the Huang–Rhys factor is 7.4. That makes the band 0.21 eV wide at half its height in the cold, and 0.28 eV at 300 K. The two states' parabolas cross 0.47 eV up, which is the classical barrier to capture without light. Any error in HSE06's gap passes into these energies. Stiff modes rule the phonons' mean energy, so the Huang–Rhys factor is a lower bound. This hybrid's light, as it's calculated here, wasn't checked against measurement."], "on DD-RSH-CAM": ["Our DFT code then relaxed the perfect cell and seven of the defect's structures in DD-RSH-CAM, on the same lattice but without dispersion forces. The perfect cell's atoms moved by up to 0.01 Å, which gained 0.00 eV, and the defect's structures were given the same moves beforehand. The valence-band top and the gap of 1.42 eV are DD-RSH-CAM's by our DFT code for the crystal's own cell, whose atoms were relaxed likewise, but on a k-mesh and with its symmetry kept. That widened the gap by 0.01 eV. DD-RSH-CAM's share of exact exchange falls from 100% at short range to 11% at long range, which is the inverse of the crystal's electronic permittivity, and is half way between at 0.4 Å.", "The study in r²SCAN has these doubts. At a charge of +1 the larger supercell gave no usable energy for its lowest state, so that charge's energy and levels aren't settled. Whether a charge more positive than 0 is stable isn't known, since that turns on an energy that this method can't give. The hybrid started only from its structures, so a level beside a charge of +1 isn't settled here either.", "At each structure's end our DFT code searched for a lower electronic state, with the net spin free. The atoms were held in that search, so it can miss a state that is lower only once they have moved. For the states that count it found none more than 0.03 eV lower.", "With r²SCAN+rVV10, VASP also relaxed the states that are stable or nearly so in a larger supercell, of 96 atoms whose images lie 14.5 Å apart, and corrected them likewise. That changed their energies by −0.13 eV at 0 and −0.04 eV at −1. In that cell they and the perfect crystal were last relaxed with four k-points in place of one, which by itself changed their energies by up to 0.06 eV. One more state was run in that cell, but at a charge of +1, a carrier that was held in the first cell didn't stay localised there by our test, which can be too strict, so its energy is less sure. One more state was run in that cell, but at a charge of +2, a carrier that was held in the first cell didn't stay localised there by our test, which can be too strict, so its energy is less sure. DD-RSH-CAM wasn't run in that cell, and its energies at those charges are given the same changes. Any other charge takes the change of the nearest one that was repeated.", "As the Fermi level rises through the gap, the defect's charge seems to go from +1 to 0, then −1. (+1/0) isn't settled, and came out 0.01 eV above the valence-band top and 1.41 eV below the conduction-band bottom. (0/−1) lies 0.48 eV above the valence-band top and 0.94 eV below the conduction-band bottom.", "Counting from the valence-band top, the study from r²SCAN+rVV10's energies, in HSE06's gap of 1.3 eV, has (+1/0) at 0.07 eV; (0/−1) at 0.52 eV. That puts (+1/0) 1.26 eV and (0/−1) 0.81 eV below HSE06's conduction-band bottom. Not all of that study's levels are settled.", "At a charge of −1, it has 4 Al at 2.61 Å, where As had 4 Al at 2.50 Å. At a charge of 0, with one unpaired electron and 44% of the atoms' spin on one Sn and one Al, it has 4 Al at 2.61 to 2.77 Å, where As had 4 Al at 2.50 Å. At a charge of +1, with two unpaired electrons, it has 4 Al at 2.67 to 2.77 Å, where As had 4 Al at 2.50 Å.", "The defect's own relaxation in DD-RSH-CAM gained 0.05 eV at +3, 0.04 eV at +2, 0.02 eV at +1, 0.01 eV at 0 and 0.00 eV at −1.", "At a charge of 0 the defect can capture an electron from the conduction-band bottom, which frees 0.94 eV. The atoms then move, by 2.1 amu^½ Å in mass-weighted distance, and give 0.23 eV to phonons, so the emission peaks at 0.71 eV. Of that relaxation, 0.04 eV is the correction for the cell's size, mostly for the ions' polarisation beyond it. The motion and its forces are only those within the cell. By the forces that set off that motion, the phonons' mean energy is 33 meV, and so the Huang–Rhys factor is 7.0. That makes the band 0.21 eV wide at half its height in the cold, and 0.27 eV at 300 K. The two states' parabolas cross 0.54 eV up, which is the classical barrier to capture without light. Any error in DD-RSH-CAM's gap passes into these energies. Stiff modes rule the phonons' mean energy, so the Huang–Rhys factor is a lower bound. This hybrid's light, as it's calculated here, wasn't checked against measurement."]}, "run_times": ["HSE06 single point, with a search for lower states, in our DFT code, 2 runs (48 atoms): 52 to 80 s each on 8 vCPUs (AMD EPYC).", "HSE06 relaxation, with a search for lower states, in our DFT code, 8 runs (48 atoms): 55 to 1,151 s each on 8 vCPUs (AMD EPYC, Intel Xeon).", "HSE06 band edges of the host in our DFT code (4 atoms): 5 s on 16 vCPUs (AMD EPYC).", "HSE06 relaxation of the host's own cell in our DFT code (4 atoms): 9 s on 8 vCPUs (AMD EPYC).", "HSE06 band edges of the host in our DFT code (4 atoms): 7 s on 8 vCPUs (AMD EPYC).", "DD-RSH-CAM single point, with a search for lower states, in our DFT code, 2 runs (48 atoms): 60 to 116 s each on 8 vCPUs (AMD EPYC, Intel Xeon).", "DD-RSH-CAM relaxation, with a search for lower states, in our DFT code, 8 runs (48 atoms): 111 to 6,279 s each on 8 vCPUs (AMD EPYC, Intel Xeon).", "DD-RSH-CAM band edges of the host in our DFT code (4 atoms): 6 s on 16 vCPUs (AMD EPYC).", "DD-RSH-CAM relaxation of the host's own cell in our DFT code (4 atoms): 16 s on 8 vCPUs (Intel Xeon).", "DD-RSH-CAM band edges of the host in our DFT code (4 atoms): 11 s on 8 vCPUs (AMD EPYC).", "HSE06 single point of a reference in our DFT code, 2 runs (2 atoms): 12 to 28 s each on 8 vCPUs (AMD EPYC).", "r²SCAN+rVV10 single point, with a search for lower states, in our DFT code, 4 runs (48 atoms): 30 to 74 s each on 8 vCPUs (AMD EPYC, Intel Xeon).", "r²SCAN+rVV10 single point of a reference in our DFT code, 2 runs (2 atoms): 8 s each on 8 vCPUs (AMD EPYC, Intel Xeon).", "G₀W₀ of the host in our DFT code (4 atoms): 9 s on 16 vCPUs (AMD EPYC).", "G₀W₀ of a doped supercell in our DFT code (48 atoms): 53 s on 16 vCPUs (Intel Xeon)."]}